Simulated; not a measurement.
{"formula": "CsSbH2Cl8", "space_group": "P-1", "property": "Bader charges", "method": {"name": "r²SCAN+rVV10, with Bader's analysis of the density", "program": "our DFT code", "known_error": "In our tests on over 100 crystals, our DFT code's and VASP's mean charges of an element differed by 0.01 e in the median, and by about 0.3 e at most, in perchlorates, where our DFT code's match a calculation with all the electrons."}, "notes": ["Sites are numbered by element in the order of the structure's list, and are given only where an element's atoms differ by 0.05 e or more.", "A Bader charge is not an oxidation state: in a salt it's usually smaller, and in an alloy it also counts how the atoms share the space.", "Our own script averages the atoms' charges, and gives any maximum of the density on a bond between two like atoms of a non-metal or metalloid to those atoms.", "The values leave out spin–orbit coupling.", "The remaining notes are on the crystal's structure and ground state.", "The gap of a halide in r²SCAN+rVV10 is typically 25 to 35% too narrow, by our tests."], "values": {"mean_charges_e": {"Cs": 0.89, "Sb": 2.36, "H": 0.36, "Cl": -0.5}, "charges_of_unlike_sites_e": {"Cl1": -0.54, "Cl2": -0.54, "Cl3": -0.52, "Cl4": -0.38}, "mean_basin_volumes_Å3": {"Cs": 36.6, "Sb": 12.2, "H": 3.9, "Cl": 31.1}}, "structure": {"cell": {"a": 6.291, "b": 6.366, "c": 8.009, "alpha": 75.46, "beta": 82.4, "gamma": 81.78}, "sites": [["Cs", "1a", 0, 0, 0], ["Sb", "1g", 0, 0.5, 0.5], ["H", "2i", 0.3918, 0.1917, 0.2722], ["Cl", "2i", 0.1089, 0.5453, 0.7629], ["Cl", "2i", 0.2154, 0.1492, 0.5417], ["Cl", "2i", 0.3016, 0.6706, 0.3413], ["Cl", "2i", 0.4527, 0.2182, 0.1073]], "relaxed_in": "r²SCAN+rVV10", "starting_structure": "a calculated one from the Alexandria database"}, "ground_state": {"method": "r²SCAN+rVV10", "program": "our DFT code", "energy_above_hull_meV_per_atom": 10, "magnetic_order": "none"}, "run_times": {"this_property": ["Our DFT code, r²SCAN+rVV10 single point with Bader charges (12 atoms, 144 k-points): 10 s on 16 vCPUs (AMD EPYC)."]}}